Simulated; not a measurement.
{"formula": "Pb", "space_group": "Fm-3m", "property": "the thermal expansion, the Grüneisen parameter, and the volume and bulk modulus when warm", "method": {"name": "quasi-harmonic phonons, starting from the crystal as relaxed in r²SCAN", "program": "The DFT code; the learned potential PET-OMAD; the learned potential PET-MAD; the learned potential PET-OMat", "settings": {"functional": "r2SCAN", "axes": false}, "run_in": "r²SCAN", "by_quantity": ["bulk modulus: r²SCAN, Reuss's bound at 300 K", "Grüneisen parameter, linear thermal expansion: r²SCAN, quasi-harmonic to first order, at 300 K", "heat capacity: r²SCAN, quasi-harmonic to first order, at constant pressure, with the electrons' part, if any, at 300 K"], "in_general": "Phonons at a few wavevectors are calculated with the crystal pulled and pushed, after relaxing it in the chosen functional. Grüneisen's relation gives the expansion, at the volume of 0 K. Further anharmonicity and magnetic disorder are left out. For 50 simple crystals at 300 K, PBEsol and r²SCAN were typically 5–10% off measurement, and one time in ten a quarter off (Adachi, 2009; Corruccini and Gniewek, 1961; others). The DFT code gives the forces and stresses. Our own scripts take the compliance and the phonons by finite differences, and sum over the modes. Learned potentials, on structures that they relaxed, usually guide the choice of wavevectors and swelling.", "caveats": ["Learned potentials only chose its wavevectors and screened its stability.", "Here the full approximation takes each frequency as a straight line in the strain. In our test on seven cubic crystals, a fifth to a third of its rise over the first-order value came from that simplification.", "This first-order formula was chosen here over the full quasi-harmonic one because it matched measured expansions better, and this crystal may have been among those compared."]}, "structure": {"cell": {"a": 4.997}, "sites": [["Pb", "4a", 0, 0, 0]], "relaxed_in": "r²SCAN", "starting_structure": "a measured one from the Crystallography Open Database"}, "values": {"mean_linear_thermal_expansion_at_300_K_by_r²SCAN_in_10⁻⁶/K": 30.5, "mean_linear_thermal_expansion_from_300_to_1000_K_by_r²SCAN_in_10⁻⁶/K": null, "mean_Grüneisen_parameter_at_300_K_by_r²SCAN": 2.99, "thermal_pressure_coefficient_at_300_K_by_r²SCAN_in_MPa/K": 4.0, "Reuss_bulk_modulus_at_300_K_by_r²SCAN_in_GPa": "39.4 (and 44.3 at 0 K without vibrations)", "heat_capacity_at_constant_pressure_at_300_K_by_r²SCAN_in_J/(K·mol_of_atoms)": 27.3, "volume_at_300_K_with_vibrations_by_r²SCAN_in_Å³_per_atom": "32.06 (and 31.18 without them)", "mean_linear_thermal_expansion_at_300_K_in_the_full_quasi-harmonic_approximation_by_r²SCAN_in_10⁻⁶/K": 43.0, "share_of_the_positive_part_of_the_expansion_at_300_K_that_modes_with_a_negative_Grüneisen_parameter_cancel_by_r²SCAN_in_%": 0}, "notes_on_the_results": {"notes": ["Thermal expansion, quasi-harmonic to first order, in the DFT code with r²SCAN. The phonons are frozen waves at 6 special wavevectors, in supercells of up to 6 atoms, with the crystal pulled and pushed by up to 0.8%. The wavevectors were chosen by the learned potentials PET-OMAD and PET-MAD, which give 31.7 and 25.7 × 10⁻⁶/K for the mean coefficient, on structures that the potentials relaxed and DFT didn't. In our tests such a set typically missed a denser one's mean coefficient by 1%, and one time in ten by 4%.", "At 300 K the mean linear coefficient is 30.5 × 10⁻⁶/K. The mean coefficient is 29.5 at 100 K, 30.3 at 200 K, 30.5 at 400 K and 30.6 at 500 K. By 700 K its mean length has changed by over 1.7%, beyond which this first-order theory isn't trusted. At face value, and if the crystal stays solid, it gives 30.6 at 700 K, 30.7 at 1000 K, 30.7 at 1300 K and an average of 30.6 from 300 to 1000 K, which isn't counted as a result. The modes and the stiffness are kept as at 0 K, so a real crystal's coefficient usually rises further when hot.", "At 300 K the coefficient is the mean Grüneisen parameter, 2.99, times the heat capacity, 1.34 J/(K cm³), over three times the bulk modulus, 43.8 GPa by Reuss's bound, all at the volume that zero-point motion gives at 0 K. The first two multiply to the thermal pressure coefficient, by which the pressure rises at fixed volume: 4.00 MPa/K. The full quasi-harmonic approximation, which lets the crystal soften as it swells, gives 43.0 × 10⁻⁶/K, which is no surer. Here the full approximation takes each frequency as a straight line in the strain. In our test on seven cubic crystals, a fifth to a third of its rise over the first-order value came from that simplification.", "The lowest third of the modes, at 29 cm⁻¹ on average, have a Grüneisen parameter of 2.06, and add 6.9 × 10⁻⁶/K to the mean coefficient. For the middle third (39 cm⁻¹) those are 3.66 and 12.3, and for the highest (59 cm⁻¹) 3.37 and 11.3. In our test, a finer set of wavevectors typically moved such a parameter by under 0.1, but by up to 0.4, and a frequency by up to 6%. No mode at these wavevectors has a negative Grüneisen parameter.", "Zero-point motion changes the static crystal's volume by +0.29%, and warming to 300 K by a further +2.50%, which makes 32.06 Å³ per atom. That takes the bulk modulus from the static crystal's 44.3 GPa to 39.4. The heat capacity at 300 K is 25.2 J/(K·mol of atoms) at constant volume, and 27.3 at constant pressure. Of each, 0.3 is the electrons'.", "The calculated modes' frequencies follow, in cm⁻¹ at the volume of 0 K, with each one's Grüneisen parameter under an even pressure in brackets. At q = (1/6, 1/6, 1/6), which stands for 7.4% of the zone: 2 × 14 (1.56), 42 (2.56). At L, which stands for 3.7% of the zone: 2 × 31 (1.90), 65 (3.96). At q = (1/2, 1/6, 1/6), which stands for 22.2% of the zone: 30 (2.08), 32 (2.50), 53 (3.12). At q = (1/2, 1/2, 1/6), which stands for 22.2% of the zone: 33 (1.75), 38 (3.47), 60 (3.74). At q = (5/6, 1/6, 1/6), which stands for 22.2% of the zone: 34 (2.56), 34 (4.99), 61 (3.66). At q = (5/6, 1/2, 1/6), which stands for 22.2% of the zone: 36 (3.78), 56 (2.70), 61 (3.38). Here q is in the reciprocal axes of the conventional cell.", "In DFT the crystal is stable at the wavevectors that were calculated, near the volume that zero-point motion gives it, and hasn't been tested elsewhere. The electrons are smeared by 0.25 eV, which can hide an instability that comes from states near the Fermi level. The crystal is stable throughout the zone in the learned potentials PET-OMAD, PET-MAD and PET-OMat, on structures that the potentials relaxed and DFT didn't. Left out are defects, melting and other changes of phase, and any anharmonicity beyond the modes' shift with strain."], "on_the_method": {"caveats": ["The wavevectors were chosen by the learned potentials PET-OMAD and PET-MAD, which give 31.7 and 25.7 × 10⁻⁶/K for the mean coefficient, on structures that the potentials relaxed and DFT didn't. In our tests such a set typically missed a denser one's mean coefficient by 1%, and one time in ten by 4%.", "For the middle third (39 cm⁻¹) those are 3.66 and 12.3, and for the highest (59 cm⁻¹) 3.37 and 11.3. In our test, a finer set of wavevectors typically moved such a parameter by under 0.1, but by up to 0.4, and a frequency by up to 6%."]}}, "run_times": {"this_calculation": ["The learned potential PET-OMAD, relaxation, and quasi-harmonic phonons in supercells (1-atom unit cell): 26 s on 4 vCPUs (AMD EPYC).", "The learned potential PET-MAD, relaxation, and quasi-harmonic phonons in supercells (1-atom unit cell): 31 s on 4 vCPUs (AMD EPYC).", "The learned potential PET-OMat, relaxation, and quasi-harmonic phonons in supercells (1-atom unit cell): 27 s on 4 vCPUs (AMD EPYC).", "r²SCAN single point, 18 runs: from 2 s (1 atom, 19×19×19 k-mesh) to 38 s (6 atoms, 160 k-points) on 4 vCPUs, summing to 5.2 min.", "Together these used 26 vCPU-minutes."]}}